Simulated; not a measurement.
{"formula": "Pd5Pt6Sb", "space_group": "Immm", "property": "relaxed structure and formation energy", "method": {"name": "r²SCAN", "program": "dft", "known_error": "On alloys and other crystals with few anions or none in our tests, it missed measured formation enthalpies by 0.05 eV per atom and volumes by 1.5% on average. Its competing phases and elements may have used any of our builds. Put on one zero, their energies agreed within 0.13 meV per atom in nine of ten, but about one magnetic run in fifty ended in another state."}, "notes": ["A learned potential took the relaxation's first steps, and DFT finished it. No distortion of lower symmetry was looked for, except any that an order of spins or orbitals brings, so the crystal may be unstable against one.", "The values with spin–orbit coupling rest on a further run, with no atom moved. All the others leave it out.", "The hull is built from a list of measured and predicted phases of these elements, in the same method. Most of those were relaxed by a learned potential and then loosely by DFT, which in a few left the potential's cell as it was.", "In our tests the cohesive energies of 22 transition metals missed by 0.4 eV per atom on average, and a compound carries its elements' errors in proportion.", "The states at the Fermi level are averaged over about 0.1 eV.", "A label such as Pd1 counts that element's sites, in the structure's order.", "The formation energy is relative to fcc Pd (ferromagnetic in r²SCAN, unlike the real metal; the moments lower that metal by about 10 meV per Pd atom), fcc Pt and rhombohedral Sb.", "Our list of phases has no other structure of this formula, so none was compared."], "values": {"formation_energy_eV_per_atom": -0.121, "energy_above_hull_meV_per_atom": 41, "cohesive_energy_eV_per_atom": 4.88, "band_gap_eV": 0.0, "states_at_fermi_level_per_eV_per_atom": 1.21, "unenhanced_sommerfeld_coefficient_mJ_per_K2_per_mol_of_atoms": 2.84, "density_g_per_cm3": 16.32, "volume_Å3_per_atom": 15.47, "magnetic_order": "none", "formation_energy_with_spin_orbit_eV_per_atom": -0.112, "band_gap_with_spin_orbit_eV": 0.0, "states_at_fermi_level_with_spin_orbit_per_eV_per_atom": 1.15, "dimensions_of_bonding": 3, "is_polar": false, "nearest_neighbours_Å": {"Pd–Pt": 2.76, "Pt–Pt": 2.77, "Pd–Sb": 2.78, "Pd–Pd": 2.79}, "neighbours": {"Pd1": "4 Pd at 2.79 Å and 8 Pt at 2.79 Å [cuboctahedron]", "Pd2": "2 Sb at 2.78 Å, 8 Pt (2 at 2.79, 2 at 2.81 and 4 at 2.82 Å) and 2 Pd at 2.79 Å [cuboctahedron]", "Pd3": "8 Pt (2 at 2.76, 2 at 2.78 and 4 at 2.82 Å) and 4 Pd at 2.79 Å [cuboctahedron]", "Pt1": "6 Pd (2 at 2.76, 2 at 2.79 and 2 at 2.81 Å), 4 Pt at 2.79 Å and 2 Sb at 2.85 Å [cuboctahedron]", "Pt2": "4 Pt (2 at 2.77 and 2 at 2.79 Å), 7 Pd (1 at 2.78, 2 at 2.79 and 4 at 2.82 Å) and 1 Sb at 2.80 Å [cuboctahedron]", "Sb": "4 Pd at 2.78 Å and 8 Pt (4 at 2.80 and 4 at 2.85 Å) [cuboctahedron]"}, "shortest_distances_of_other_pairs_Å": {"Sb–Sb": 3.98}, "lowest_mixture_of_other_formulas": [{"formula": "PdPt3", "space_group": "Cmmm", "share_of_atoms": 0.667, "formation_energy_eV_per_atom": -0.03, "structure_is_from": "Alexandria"}, {"formula": "Pd20Sb7", "space_group": "R-3", "share_of_atoms": 0.3, "formation_energy_eV_per_atom": -0.439, "structure_is_from": "the Materials Project"}, {"formula": "Pd5Sb", "space_group": "C2/m", "share_of_atoms": 0.033, "formation_energy_eV_per_atom": -0.315, "structure_is_by_analogy": true}], "energy_above_that_mixture_meV_per_atom": 41}, "structure": {"cell": {"a": 3.982, "b": 7.982, "c": 11.681}, "sites": [["Pd", "2a", 0, 0, 0], ["Pd", "4i", 0, 0, 0.3339], ["Pd", "4j", 0.5, 0, 0.1668], ["Pt", "4h", 0, 0.2546, 0.5], ["Pt", "8l", 0, 0.2498, 0.1674], ["Sb", "2d", 0.5, 0, 0.5]], "relaxed_in": "r²SCAN", "before_relaxation": {"source": "a calculated one from the Alexandria database", "space_group": "Immm", "cell": {"a": 4.009, "b": 8.056, "c": 11.796}, "sites": [["Pd", "2a", 0, 0, 0], ["Pd", "4i", 0, 0, 0.3347], ["Pd", "4j", 0.5, 0, 0.1671], ["Pt", "4h", 0, 0.2553, 0.5], ["Pt", "8l", 0, 0.2494, 0.1676], ["Sb", "2d", 0.5, 0, 0.5]]}}, "notes_on_the_results": {"notes": ["No lower state came from starting with parallel or opposed spins."]}, "run_times": {"relaxation_and_ground_state": ["The learned potential PET-MAD, first guess at the structure, which DFT may not use (12 atoms): 14 s on 4 vCPUs (Intel Xeon).", "r²SCAN single point, 19 runs (12 atoms): from 16 s (189 k-points, light settings) to 84 s (189 k-points, spin-polarised, light settings) on 4 vCPUs (Intel Xeon), summing to 13 min.", "r²SCAN single point, 3 runs: from 19 s (12 atoms, 540 k-points) to 43 s (24 atoms, 144 k-points, spin-polarised, light settings) on 16 vCPUs (Intel Xeon), summing to 1.7 min.", "r²SCAN relaxation (12 atoms, 288 k-points, 5 steps): 13 s on 16 vCPUs (Intel Xeon).", "r²SCAN single point with band energies (12 atoms, 288 k-points, bands at 193 k-points): 17 s on 16 vCPUs (Intel Xeon).", "r²SCAN single point with density of states (12 atoms, 128 k-points, 1,024-point k-mesh for the density of states): 11 s on 16 vCPUs (AMD EPYC).", "r²SCAN+SOC single point with density of states (12 atoms, 128 k-points, 1,024-point k-mesh for the density of states): 48 s on 16 vCPUs (AMD EPYC).", "Together these used 1.7 vCPU-hours."]}}